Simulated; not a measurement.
{"material": "amorphous Pr₀.₇Al₀.₃O₁.₅ on GaN", "family": "amorphous insulators on GaN and silicon carbide", "design": {"channel": "GaN", "host": "Pr", "guest": "Al", "share": 0.3, "nitrogen": 0}, "what": "one cell of amorphous Pr₀.₇Al₀.₃O₁.₅", "formula": "Al12Pr28O60", "method": "Quenched from the melt with the learned potential PET-MAD, which also gave the vibrations, and relaxed with its cell in r²SCAN (our DFT code). The gap with vibrations is from one snapshot, so its difference from the gap at rest is noisy. A gap is at Γ. It passes over one filled level for every 20 anions, and up to as many empty ones that are spread over fewer than ten atoms. The optical permittivity is from r²SCAN in VASP.", "check_against_measurements": {"summary": "Barriers for holes were compared with 18 photoemission values from three groups, mostly of simple oxides on GaN. A change of insulator within one group's values was 0.63 eV off, against 1.03 eV for predicting no change, but among the metal oxides alone it was hardly better than predicting no change. Barriers for electrons failed the same check (1.6 eV off, no better than no change), and oxynitrides, the interface's own dipole and the other properties are unchecked.", "properties": {"barrier for holes": {"bar": "missed, with an error in a change of 0.63 eV, where 0.5 was allowed and predicting no change gives 1.03", "least_change_taken_as_resolved": "0.65 eV"}}, "failed": {"barrier for electrons": "an error in a change of 1.63 eV, against a bar of 0.50 and 1.60 for predicting no change"}}, "known_limit": "Against 12 measured cases on GaN and SiC, ten of this method's conduction edges were within about 0.8 eV, as often high as low. MgO's was about 3 eV too low, and that of an oxide of Al and Ti 1.5 eV too high. So a change in the barrier for electrons between insulators was no better than predicting none. Where our DFT code holds a lanthanide's 4f shell in the core, it uses pslibrary's PAW files with an added f projector. That projector was set by agreement with VASP, so a repeat in VASP isn't wholly independent.", "caveats": ["The learned potential treated Pr as La. DFT has Pr with its 4f shell in the core, so the edges leave out any 4f levels.", "By our own rule, a cell is partly crystallised if its cations' strongest Bragg peak is over half a perfect crystal's. Glassy ones have 0.15 to 0.4 of it, and some lie between.", "The hybrid's gaps of these glasses can miss those of real films by about 2 eV either way. Silica's is 9.9 eV against a measured 8.9 (Afanas'ev and Stesmans, 2000), and MgO's barriers on GaN are 2.3 eV for holes and 0.1 for electrons, against a measured 1.2 and 2.8 (Supardan and colleagues, 2019)."], "quench_ps": 13.8, "partly_crystallised": false, "density_g_cm3": 5.666, "optical_permittivity_zz": 3.853, "gap_ev": {"r2scan": 3.899, "hse06": 4.852, "dielectric_dependent_pbe0": 5.674, "dielectric_dependent_pbe0_with_vibrations": 5.507}, "cations": {"Al": {"anions_around": 4.167, "median_bond_angstrom": 1.776}, "Pr": {"anions_around": 6.679, "median_bond_angstrom": 2.463}}, "largest_force_left_ev_angstrom": 0.05, "structure_from_learned_potential": {"lattice_angstrom": [[11.606, 0.0, 0.0], [0.0, 11.606, 0.0], [0.0, 0.0, 11.606]], "sites_fractional": [["Pr", 0.4535, 0.5607, 0.2545], ["Pr", 0.013, 0.3075, 0.6485], ["O", 0.2656, 0.7623, 0.4652], ["Al", 0.4014, 0.9868, 0.9635], ["Al", 0.3448, 0.3472, 0.4619], ["O", 0.0532, 0.0178, 0.3986], ["Pr", 0.2624, 0.0389, 0.4233], ["Al", 0.3552, 0.8696, 0.2196], ["O", 0.6371, 0.2071, 0.196], ["O", 0.1119, 0.9318, 0.0053], ["Pr", 0.9361, 0.2795, 0.0267], ["O", 0.2265, 0.2542, 0.5036], ["Pr", 0.082, 0.798, 0.3639], ["Al", 0.2649, 0.1894, 0.6375], ["O", 0.6902, 0.4752, 0.8643], ["O", 0.3578, 0.7256, 0.1703], ["O", 0.0386, 0.808, 0.5585], ["Pr", 0.6939, 0.0315, 0.0682], ["O", 0.4073, 0.9686, 0.1145], ["O", 0.1128, 0.1861, 0.0118], ["Pr", 0.0838, 0.5509, 0.8189], ["Pr", 0.9441, 0.8371, 0.9667], ["Pr", 0.8362, 0.1164, 0.3666], ["O", 0.6164, 0.4557, 0.2655], ["O", 0.7491, 0.3123, 0.4071], ["O", 0.4922, 0.67, 0.4273], ["O", 0.0, 0.9009, 0.7718], ["O", 0.5446, 0.9877, 0.9139], ["Pr", 0.2142, 0.8312, 0.6747], ["O", 0.9911, 0.3359, 0.4445], ["Pr", 0.2131, 0.5682, 0.5137], ["O", 0.352, 0.1266, 0.9327], ["Al", 0.6947, 0.3291, 0.2661], ["O", 0.462, 0.3484, 0.862], ["Al", 0.6615, 0.9729, 0.541], ["Pr", 0.7621, 0.7865, 0.2448], ["Pr", 0.6873, 0.6774, 0.9374], ["Pr", 0.5297, 0.8456, 0.7513], ["O", 0.7436, 0.8378, 0.0578], ["Pr", 0.0836, 0.0394, 0.1647], ["O", 0.2377, 0.1587, 0.263], ["O", 0.7564, 0.661, 0.5022], ["Pr", 0.2759, 0.3231, 0.964], ["Pr", 0.8926, 0.5113, 0.4532], ["Al", 0.6107, 0.6861, 0.5264], ["Pr", 0.143, 0.062, 0.8596], ["O", 0.4213, 0.3407, 0.1098], ["O", 0.4088, 0.1499, 0.609], ["O", 0.2478, 0.6432, 0.7116], ["O", 0.5706, 0.654, 0.6677], ["O", 0.8445, 0.1789, 0.5821], ["O", 0.214, 0.9104, 0.2585], ["O", 0.6201, 0.0861, 0.4512], ["O", 0.6843, 0.1958, 0.9125], ["O", 0.3907, 0.877, 0.6052], ["O", 0.2945, 0.4401, 0.3525], ["O", 0.761, 0.9814, 0.2522], ["Pr", 0.9902, 0.014, 0.5903], ["Al", 0.4233, 0.8098, 0.4687], ["O", 0.05, 0.5099, 0.618], ["O", 0.8325, 0.5862, 0.2782], ["Pr", 0.4341, 0.1778, 0.2112], ["O", 0.9575, 0.1936, 0.2178], ["O", 0.6072, 0.2706, 0.6136], ["O", 0.6267, 0.0213, 0.6823], ["O", 0.2121, 0.2601, 0.7581], ["Pr", 0.8571, 0.7609, 0.6567], ["Pr", 0.1141, 0.3228, 0.2973], ["O", 0.3273, 0.891, 0.8665], ["O", 0.7801, 0.3836, 0.1449], ["O", 0.2715, 0.5155, 0.91], ["O", 0.9836, 0.141, 0.7636], ["O", 0.0854, 0.6791, 0.9713], ["O", 0.9604, 0.8022, 0.1964], ["O", 0.7515, 0.8439, 0.8048], ["O", 0.3645, 0.4399, 0.5787], ["O", 0.9414, 0.3926, 0.8381], ["O", 0.4793, 0.6816, 0.8895], ["Al", 0.7458, 0.2939, 0.5631], ["Pr", 0.436, 0.5225, 0.753], ["O", 0.8319, 0.5974, 0.0557], ["O", 0.8114, 0.411, 0.6379], ["O", 0.45, 0.2532, 0.4045], ["O", 0.8103, 0.942, 0.5325], ["Pr", 0.5143, 0.1664, 0.7902], ["O", 0.1931, 0.052, 0.6292], ["Pr", 0.2985, 0.7106, 0.974], ["Al", 0.8182, 0.4704, 0.7829], ["Pr", 0.6057, 0.3583, 0.0022], ["Al", 0.7385, 0.5334, 0.171], ["O", 0.8726, 0.6144, 0.7897], ["O", 0.5913, 0.8397, 0.5216], ["O", 0.0701, 0.4074, 0.1131], ["O", 0.8747, 0.0442, 0.9846], ["Al", 0.5284, 0.1858, 0.5169], ["O", 0.6199, 0.6266, 0.1326], ["O", 0.067, 0.5895, 0.3586], ["Pr", 0.8022, 0.0595, 0.7941], ["Pr", 0.0056, 0.594, 0.148], ["O", 0.4209, 0.9095, 0.3515]]}, "structure_after_r2scan": {"lattice_angstrom": [[11.307, -0.089, 0.008], [-0.089, 11.895, -0.099], [0.008, -0.099, 11.397]], "sites_fractional": [["Pr", 0.4525, 0.5752, 0.2554], ["Pr", 0.0111, 0.3099, 0.6464], ["O", 0.2663, 0.7612, 0.4678], ["Al", 0.3956, 0.9859, 0.9602], ["Al", 0.3462, 0.35, 0.4646], ["O", 0.0469, 0.0235, 0.3926], ["Pr", 0.2591, 0.0431, 0.4278], ["Al", 0.3528, 0.8749, 0.2185], ["O", 0.6569, 0.1962, 0.2054], ["O", 0.1222, 0.9312, 0.0079], ["Pr", 0.933, 0.2725, 0.0185], ["O", 0.2247, 0.2567, 0.5074], ["Pr", 0.0846, 0.7968, 0.3615], ["Al", 0.2613, 0.1935, 0.6428], ["O", 0.6759, 0.4788, 0.8561], ["O", 0.3547, 0.7327, 0.169], ["O", 0.033, 0.8188, 0.5554], ["Pr", 0.6985, 0.0205, 0.0768], ["O", 0.4041, 0.9763, 0.1155], ["O", 0.1152, 0.1852, 0.0142], ["Pr", 0.0881, 0.5456, 0.8212], ["Pr", 0.9519, 0.8325, 0.9756], ["Pr", 0.8259, 0.1281, 0.3567], ["O", 0.6027, 0.4417, 0.2243], ["O", 0.7427, 0.3276, 0.4041], ["O", 0.4898, 0.6744, 0.4256], ["O", 0.9967, 0.9052, 0.7745], ["O", 0.5461, 0.9891, 0.9196], ["Pr", 0.2086, 0.8332, 0.675], ["O", 0.9958, 0.3471, 0.439], ["Pr", 0.2213, 0.5711, 0.516], ["O", 0.3411, 0.1139, 0.9083], ["Al", 0.6978, 0.3319, 0.2575], ["O", 0.4619, 0.3416, 0.856], ["Al", 0.6538, 0.9747, 0.5448], ["Pr", 0.7644, 0.7763, 0.2481], ["Pr", 0.6897, 0.6785, 0.9342], ["Pr", 0.5242, 0.8438, 0.7553], ["O", 0.7496, 0.8333, 0.0583], ["Pr", 0.084, 0.0454, 0.1669], ["O", 0.2399, 0.159, 0.2658], ["O", 0.762, 0.6743, 0.4931], ["Pr", 0.2737, 0.3181, 0.9601], ["Pr", 0.8997, 0.5151, 0.4567], ["Al", 0.6129, 0.6929, 0.5246], ["Pr", 0.1315, 0.062, 0.8587], ["O", 0.4256, 0.3041, 0.096], ["O", 0.406, 0.1518, 0.6128], ["O", 0.2455, 0.6528, 0.7206], ["O", 0.5759, 0.6599, 0.6675], ["O", 0.8513, 0.1874, 0.5618], ["O", 0.2109, 0.9154, 0.2621], ["O", 0.6164, 0.0854, 0.4538], ["O", 0.6938, 0.191, 0.9199], ["O", 0.3872, 0.8881, 0.6058], ["O", 0.299, 0.4411, 0.3528], ["O", 0.7608, 0.9697, 0.2638], ["Pr", 0.9855, 0.0203, 0.5854], ["Al", 0.4232, 0.8173, 0.47], ["O", 0.0546, 0.5126, 0.6179], ["O", 0.832, 0.5746, 0.2778], ["Pr", 0.4434, 0.1661, 0.2178], ["O", 0.9548, 0.1972, 0.2142], ["O", 0.6117, 0.267, 0.6195], ["O", 0.6166, 0.019, 0.6882], ["O", 0.1987, 0.2667, 0.7597], ["Pr", 0.858, 0.7647, 0.6585], ["Pr", 0.119, 0.3218, 0.2889], ["O", 0.331, 0.8799, 0.8649], ["O", 0.7891, 0.3819, 0.1371], ["O", 0.2792, 0.512, 0.911], ["O", 0.9694, 0.1434, 0.7624], ["O", 0.085, 0.6758, 0.9744], ["O", 0.9641, 0.7871, 0.1933], ["O", 0.7442, 0.8389, 0.8105], ["O", 0.369, 0.444, 0.5826], ["O", 0.9375, 0.396, 0.8383], ["O", 0.4857, 0.6806, 0.8927], ["Al", 0.7478, 0.2986, 0.5587], ["Pr", 0.4512, 0.5164, 0.7616], ["O", 0.8275, 0.5874, 0.049], ["O", 0.8132, 0.4147, 0.6347], ["O", 0.4518, 0.2547, 0.4076], ["O", 0.8025, 0.9427, 0.5647], ["Pr", 0.5155, 0.1603, 0.7943], ["O", 0.1888, 0.0571, 0.6343], ["Pr", 0.298, 0.7091, 0.969], ["Al", 0.8145, 0.4745, 0.7827], ["Pr", 0.6087, 0.3504, 0.0006], ["Al", 0.7355, 0.5307, 0.1655], ["O", 0.8702, 0.6156, 0.7894], ["O", 0.5872, 0.8415, 0.5192], ["O", 0.0805, 0.4053, 0.1029], ["O", 0.8839, 0.0392, 0.9952], ["Al", 0.5277, 0.1868, 0.5206], ["O", 0.6246, 0.6407, 0.153], ["O", 0.0732, 0.5958, 0.3569], ["Pr", 0.7979, 0.041, 0.8017], ["Pr", 0.0047, 0.5838, 0.1474], ["O", 0.4202, 0.915, 0.3529]]}, "run_times": ["r²SCAN and HSE06 on the channel's crystal in our DFT code (4 atoms): 11 s on 16 vCPUs (Intel Xeon).", "melt, quench and vibrations of the glass with PET-MAD, 6 runs (100 atoms): 1,704 to 2,248 s each on 4 vCPUs (AMD EPYC).", "r²SCAN relaxation of the glass in our DFT code, 6 runs (100 atoms): 174 to 504 s each on 16 vCPUs (AMD EPYC).", "levels of the glass in our DFT code, once with HSE06 and twice with dielectric-dependent PBE0, 6 runs (100 atoms): 369 to 970 s each on 16 vCPUs (AMD EPYC, Intel Xeon).", "melt and quench of the insulator on the channel with PET-MAD, 10 runs (277 atoms): 796 to 1,995 s each on 16 vCPUs (AMD EPYC).", "r²SCAN relaxation of the stack in our DFT code, 10 runs (367 atoms): 469 to 1,145 s each on 16 vCPUs (Intel Xeon)."]}